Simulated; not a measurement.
{"formula": "IrTa(PO4)3", "space_group": "P1", "property": "piezoelectric response", "method": {"name": "r²SCAN, from the Berry phases and stresses of strained cells, the Born charges and the vibrations at Γ, at 0 K, with those charges from Berry phases, and with the electronic permittivity in HSE06, in its magnetic order", "program": "dft", "known_error": "In our tests of r²SCAN on three crystals like wurtzite, d₃₃ was 2 to 20% from the measured one, and a soft crystal's coefficients, or those whose electrons' and atoms' parts largely cancel, can be much further off; none of those tests was on a magnet."}, "notes": ["Perturbation theory here doesn't take r²SCAN with spin, so the electronic permittivity, on which k² and g rest in part, is HSE06's. In our tests HSE06's electronic permittivity was 5% below the measured one in MnO, and 7 to 25% below PBEsol+U's in four oxides.", "The coefficients are the independent ones of one domain, in Voigt's notation, with x along a and y in the plane of a and b. e is for a held strain, and d for a free crystal. Both change sign in the inverted crystal.", "The values leave out spin–orbit coupling.", "The remaining notes are on the crystal's structure and ground state.", "The magnetic orders were compared without spin–orbit coupling, which is strong on Ir, and can change which is lowest.", "r²SCAN can choose the wrong magnetic order, or give one to a crystal that really has none."], "caution": "The crystal's structure or ground state is in some doubt; see the notes after the results.", "structure": {"cell": {"a": 8.419, "b": 8.425, "c": 8.858, "alpha": 61.61, "beta": 61.73, "gamma": 60.17}, "sites": [["Ir", "1a", 0, 0, 0], ["Ir", "1a", 0.496, 0.4962, 0.5128], ["Ta", "1a", 0.2155, 0.2123, 0.3587], ["Ta", "1a", 0.7098, 0.7076, 0.8758], ["P", "1a", 0.1148, 0.8123, 0.6957], ["P", "1a", 0.3146, 0.6114, 0.1933], ["P", "1a", 0.3784, 0.1136, 0.6955], ["P", "1a", 0.6116, 0.8832, 0.1934], ["P", "1a", 0.8145, 0.3767, 0.6947], ["P", "1a", 0.885, 0.3138, 0.1916], ["O", "1a", 0.0863, 0.2434, 0.2083], ["O", "1a", 0.1386, 0.8337, 0.8458], ["O", "1a", 0.155, 0.9752, 0.5192], ["O", "1a", 0.17, 0.8149, 0.1572], ["O", "1a", 0.1846, 0.1389, 0.8445], ["O", "1a", 0.2465, 0.4615, 0.212], ["O", "1a", 0.2479, 0.6146, 0.6799], ["O", "1a", 0.337, 0.5561, 0.3752], ["O", "1a", 0.3541, 0.1523, 0.5185], ["O", "1a", 0.4574, 0.2517, 0.6752], ["O", "1a", 0.4646, 0.0841, 0.2086], ["O", "1a", 0.5078, 0.5925, 0.0406], ["O", "1a", 0.5293, 0.9082, 0.7413], ["O", "1a", 0.5465, 0.7397, 0.3736], ["O", "1a", 0.5964, 0.8617, 0.0383], ["O", "1a", 0.616, 0.4565, 0.6755], ["O", "1a", 0.739, 0.3387, 0.3697], ["O", "1a", 0.8163, 0.8578, 0.1611], ["O", "1a", 0.8218, 0.5305, 0.7383], ["O", "1a", 0.8282, 0.1852, 0.8471], ["O", "1a", 0.8618, 0.1698, 0.1525], ["O", "1a", 0.8666, 0.5053, 0.0353], ["O", "1a", 0.9076, 0.8252, 0.7396], ["O", "1a", 0.9777, 0.3502, 0.5193]], "relaxed_in": "r²SCAN", "starting_structure": "a guess, made by putting other elements into another crystal's structure, and relaxing or resizing it with learned potentials"}, "values": {"largest_longitudinal_e_C_per_m2": 0.49, "largest_longitudinal_d_pC_per_N": 3.6, "largest_shear_d_pC_per_N": 7.9, "size_of_hydrostatic_d_pC_per_N": 2.7, "largest_longitudinal_g_mV_m_per_N": 42.1, "largest_thickness_coupling_k2_percent": 1.9, "largest_shear_thickness_coupling_k2_percent": 3.2, "largest_clamped_film_e31f_C_per_m2": 0.51, "largest_harvesting_figure_GPa": null, "e_C_per_m2": {"e11": 0.07, "e12": -0.35, "e13": -0.14, "e14": -0.09, "e15": -0.31, "e16": 0.24, "e21": 0.21, "e22": -0.21, "e23": -0.03, "e24": -0.24, "e25": 0.01, "e26": -0.02, "e31": -0.17, "e32": -0.09, "e33": -0.01, "e34": -0.01, "e35": -0.07, "e36": 0.05}, "d_pC_per_N": null}, "ground_state": {"method": "r²SCAN", "program": "dft", "energy_above_hull_meV_per_atom": 6, "magnetic_order": "ferromagnetic", "kind_of_order_is_decided_in_this_method": false}, "notes_on_the_results": {"notes": ["Elastic constants, with the atoms free and no field: C₁₁ = 122, C₁₂ = 28.4, C₁₃ = 51.6, C₂₂ = 112, C₂₃ = 48.6, C₃₃ = 96.7, C₄₄ = 55.8, C₅₅ = 60.2 and C₆₆ = 51.6 GPa, among others.", "The longitudinal e is largest in size along (x, y, z) = (0.73, −0.49, 0.47), at −0.49 C/m². Of that, −0.04 comes from the electrons with the atoms held, and −0.45 from the atoms' shifts.", "A plate's most nearly longitudinal thickness vibration has a coupling k² of up to 1.9%, with the plate's normal along (x, y, z) = (0.75, −0.53, 0.40). Along it, the static permittivity with the cell held is 10.0, and the stiffness against stretching is 144 GPa. A shear thickness vibration's k² is up to 3.2%, with the normal along (x, y, z) = (0.61, 0.79, 0.06). Its motion is along (x, y, z) = (−0.39, 0.28, 0.87), with an e of 0.43 C/m² in size and a stiffness at zero field of 58.5 GPa. The static permittivity along that normal is 10.5.", "In a film that its substrate holds in the plane, the transverse coefficient e₃₁,f, which is the charge on its faces for a stretch in the plane, is up to 0.51 C/m² in size, with the film's normal along (x, y, z) = (−0.91, −0.34, 0.24). With that normal, e₃₁,f is +0.51 C/m² for a stretch along (x, y, z) = (−0.25, 0.90, 0.35), against +0.27 for one across that. Of the +0.51, −0.03 comes from the electrons with the atoms held, and +0.54 from the atoms' shifts, to which the vibration at 48 cm⁻¹ (75% O and 12% Ir, by kinetic energy) gives +0.53. Its square over the permittivity is too unsure to count as a result, since a small error in the forces would change that by more than a quarter.", "The strain coefficients d are too unsure to count one by one, since together they would change by more than a quarter with C₁₁, C₂₂, … C₆₆ each 1 GPa stiffer and the vibrations stiffer by their likely error. Most of that change comes from the vibrations, the lowest of which is at 48 cm⁻¹. The largest longitudinal d is less sensitive, and is 3.6 pC/N in size, with the field along (x, y, z) = (0.73, −0.56, 0.40). A plate's largest voltage coefficient g is less sensitive, and is 42.1 mV m/N in size, with the field along (x, y, z) = (0.15, 0.90, 0.42). The largest shear coefficient is less sensitive, and is 7.9 pC/N in size, with the field along (x, y, z) = (0.64, 0.77, 0.00). The hydrostatic coefficient, which is the polarisation that an equal pressure on all sides gives, is less sensitive, and is 2.7 pC/N in size.", "Those oversensitive figures came out as follows: e₃₁,f²/ε 2.6 GPa.", "For comparison, the crystal was relaxed again and calculated wholly in PBEsol, with a U of 2.5 eV on Ir. Its volume there is 0.8% larger. Its gap on the k-mesh is then 0.67 eV. That gives a largest longitudinal e of 0.47 C/m² and d of 4.4 pC/N. That relaxation, and any run in PBEsol with phonons or Berry phases, count in this record's times, but not in its values.", "The remaining notes are on the crystal's structure and ground state.", "The crystal's structure is within 0.1 Å of space group R3.", "The crystal's relaxation began in space group R3c with 34 atoms in the primitive cell, and didn't keep that symmetry.", "The magnetic order is undecided, since the lowest states are too close to rank with confidence.", "The gap depends on the order: in r²SCAN and on the same k-points, another state, with opposed spins and no net moment, has a gap that is 0.08 eV wider.", "Without a U, the gap in r²SCAN of a compound with moments on an open d shell can be several times too narrow."]}, "run_times": {"this_property": ["r²SCAN finite-difference Γ-point phonons with their ground state (34 atoms, 108 k-points, spin-polarised): 4.1 h on 16 vCPUs (AMD EPYC).", "r²SCAN single point with Berry-phase polarisation, 218 runs (34 atoms, spin-polarised): from 56 s to 4.7 min (both of those: 5×5×5 k-mesh) on 16 vCPUs, summing to 7.4 h.", "HSE06 single point (34 atoms, 3×3×3 k-mesh, spin-polarised): 5.0 min on 16 vCPUs (Intel Xeon).", "HSE06 DFPT permittivity and Born charges with their ground state (34 atoms, 3×3×3 k-mesh, further k-points of its own for the field's response, spin-polarised): 32 min on 32 vCPUs (AMD EPYC).", "PBEsol+U single point, 5 runs (spin-polarised): from 32 s (68 atoms, 12 k-points) to 4.9 min (68 atoms, 96 k-points) on 16 vCPUs, summing to 10 min.", "PBEsol+U search for the lowest filling of the orbitals (68 atoms, 4 k-points, spin-polarised, light settings): 6.2 min on 16 vCPUs (AMD EPYC).", "PBEsol+U relaxation (68 atoms, 24 k-points, spin-polarised, 7 steps): 3.9 min on 16 vCPUs (Intel Xeon).", "PBEsol+U single point with band energies, 2 runs (34 atoms, 108 k-points, spin-polarised): 3.5 min (bands at 45 k-points) and 3.5 min (bands at 198 k-points) on 16 vCPUs.", "PBEsol+U DFPT Γ-point phonons, permittivity and Born charges with their ground state (34 atoms, 108 k-points, further k-points of its own for the field's response, spin-polarised): 50 min on 16 vCPUs (AMD EPYC).", "PBEsol+U single point with Berry-phase polarisation, 13 runs (34 atoms, 180 k-points, spin-polarised): 66 s to 3.9 min each on 16 vCPUs, summing to 35 min.", "Together these used 232 vCPU-hours."]}}